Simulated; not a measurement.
{"title": "The residual resistivity of Al3Y (D019) with Al on sites of Y, 6.2 for each 100 of all its sites, which is 25% of its Y sites", "composition, at.%": {"Y": 18.8, "Al": 81.2}, "the perfect crystal": "Al3Y (D019), P6_3/mmc (194)", "series": ["The residual resistivity of Al3Y (D019) with Al on sites of Y", "The residual resistivity of Al3Y (D019) with defects, about 6 for each 100 of all the crystal's sites", "The residual resistivity of aluminides with Al on sites of the other element, about 6 for each 100 of all the crystal's sites"], "method": "The Kubo–Greenwood formula, summed by our own script on the levels and velocities of plane-wave PAW DFT in VASP 6.6.1, in r²SCAN, PBEsol and LDA, all on structures that PBEsol relaxed at 400 eV on 2×2×2 k-points. Each method has one self-consistent run on each cell, on 8 other inequivalent k-points, at 400 eV, with a Gaussian smearing of 0.1 eV and the PBE PAW datasets Al and Y_sv. The runs have no spin, and no moments were tried. A periodic cell conducts perfectly by itself, so each one's conductivity, as a mean over directions, was summed with an added scattering rate η of 0.1 to 0.5 eV (a Lorentzian's half width), and fitted to 1/(ρ + aη) + cη. The result is the cells' mean ρ, and the extrapolation is our own. The atoms are at rest, so it leaves out phonons, as well as grain boundaries, surfaces, spin–orbit coupling and localisation beyond the cell.", "structures found by": "Three supercells of different shapes each had 48 Y and 144 Al sites. In each, 12 random Y atoms were replaced by Al. Each cell was shaken and relaxed on the learned potential PET-MAD, and PBEsol then relaxed its atoms and its cell. The disorder is frozen in, and wasn't annealed. We didn't calculate whether the crystal would hold so much, or would hold it in this form, so a real film may instead have other defects, clusters or a second phase.", "our tests": "We compared about 680 of our results with about 3 defects for each 100 sites, in PBEsol, with the dilute limit by another method and program, which they needn't match exactly. In hosts with ample carriers, about 530 defects with no spin gave a median of 0.99 times that limit, with four fifths between 0.78 and 1.22 times, and all between 0.3 and 2.5. Another 70 weak scatterers, whose limit is under 5 µΩ·cm, gave 0.8 to 2.3 times, and 34 that were run with spin 0.2 to 1.9. In semimetals and other hosts with few carriers, 46 gave 0.1 to 3.3 times. That leaves out the cases that we call unresolved and ten whose guests lay in another place, and no larger amount was compared. The functionals share these errors, so their spread is no bound on them.", "lab check": "This method narrowly passed its lab check on crystals. r²SCAN (or PBEsol, for three with moments) was off by a factor of 1.32 on average, where our limit for passing is 1.35, against the measured residual resistivities of 21 crystals with 2 to 26% of vacancies or solutes. It gave 0.6 to 1.3 times the measured value, but 3.5 times for one nitride whose perfect crystal is unstable. It put in the right order all ten pairs that differ only in amount, and whose measured values differ by over 20%. None had interstitials or exchanged atoms, and none was of NiAl, TiN, Ru, Mo, Rh or Ir.", "doubts": ["Some of these results are doubtful; see the notes after them."], "results": {"r²SCAN": {"the residual resistivity, in µΩ·cm": 54.7, "the same from each cell alone, µΩ·cm": [59.3, 67.1, 37.7], "the same from η of 0.2 to 0.6 eV, µΩ·cm": 60.9, "the same for the perfect crystal, which should give zero, µΩ·cm": 3.1, "states at the Fermi level, per eV and atom": 0.34, "the perfect crystal's states there": 0.37}, "PBEsol": {"the residual resistivity, in µΩ·cm": 56.6, "the same from each cell alone, µΩ·cm": [60.6, 69.2, 40.0], "the same from η of 0.2 to 0.6 eV, µΩ·cm": 62.9, "the same for the perfect crystal, which should give zero, µΩ·cm": 3.7, "states at the Fermi level, per eV and atom": 0.37, "the perfect crystal's states there": 0.41}, "LDA": {"the residual resistivity, in µΩ·cm": 57.4, "the same from each cell alone, µΩ·cm": [61.4, 70.2, 40.5], "the same from η of 0.2 to 0.6 eV, µΩ·cm": 63.6, "the same for the perfect crystal, which should give zero, µΩ·cm": 3.7, "states at the Fermi level, per eV and atom": 0.37, "the perfect crystal's states there": 0.41}}, "the methods' range, as % of their mean": 5, "the resistivity over the number of defects for each 100 of all the sites, µΩ·cm": {"r²SCAN": 8.8, "PBEsol": 9.1, "LDA": 9.2}, "each element's rough share of the states at the Fermi level within the atoms' spheres, in r²SCAN, %": {"Y": 53, "Al": 47}, "the relaxed cells, in PBEsol": {"density, g/cm³": 3.45, "the perfect crystal's density, g/cm³": 3.68, "swelling over the perfect crystal with as many sites, % by volume (unsure by 0.5 points or more)": -3.2, "the largest principal strain of any cell against the perfect crystal, at equal volumes, % (unsure by up to 2 points)": 2.9, "rms move of the atoms from their sites, Å": 0.19, "shortest and typical distance from an atom of the first element to the nearest of the second, Å": {"Y–Y": [3.9, 4.06], "Y–Al": [2.92, 2.99], "Al–Al": [2.67, 2.76]}}, "the first cell": {"vectors, Å": [[6.122, 10.468, 9.316], [6.065, -10.44, 9.324], [12.186, 0.036, -9.319]], "atoms, Å": [["Al", 15.21, -3.6, -1.19], ["Al", 16.91, -0.61, -1.19], ["Al", 13.51, -0.63, -1.2], ["Al", 6.1, -1.37, 5.82], ["Al", 4.38, -4.48, 5.85], ["Al", 7.9, -4.39, 5.86], ["Al", 12.07, 1.55, -5.86], ["Al", 20.0, -5.85, 3.45], ["Al", 16.63, -5.91, 3.44], ["Al", 9.19, -6.66, 10.48], ["Al", 1.25, 0.7, 1.17], ["Al", 4.72, 0.72, 1.16], ["Al", 9.11, -3.64, 3.51], ["Al", 10.92, -0.55, 3.5], ["Al", 7.44, -0.69, 3.51], ["Al", 12.22, -1.33, 1.13], ["Al", 10.35, -4.51, 1.15], ["Al", 13.92, -4.36, 1.13], ["Al", 12.19, -3.4, 8.18], ["Al", 9.27, -3.51, 8.14], ["Al", 11.0, -0.77, 8.15], ["Al", 7.42, -0.68, 8.14], ["Al", 12.25, -1.6, 5.86], ["Al", 10.71, -4.3, 5.85], ["Al", 13.7, -4.26, 5.83], ["Al", 12.18, -3.5, 12.78], ["Al", 9.2, -3.51, 12.77], ["Al", 10.96, -0.86, 12.78], ["Al", 19.56, -0.86, 3.45], ["Al", 12.31, -1.74, 10.48], ["Al", 10.68, -4.27, 10.47], ["Al", 13.66, -4.27, 10.47], ["Al", 6.07, 1.44, -1.17], ["Al", 13.8, -5.86, 8.14], ["Al", 10.63, -5.91, 8.12], ["Al", 15.23, -6.65, 5.81], ["Al", 7.46, 0.65, -3.48], ["Al", 10.77, 0.82, -3.49], ["Al", 6.06, 1.75, 3.51], ["Al", 7.6, 4.44, 3.52], ["Al", 4.62, 4.45, 3.51], ["Al", 9.16, 3.74, 1.13], ["Al", 7.43, 0.74, 1.15], ["Al", 10.85, 1.08, 1.14], ["Al", 6.13, 3.58, 5.82], ["Al", 6.09, 1.81, 8.09], ["Al", 7.8, 4.34, 8.12], ["Al", 16.72, 4.44, -1.21], ["Al", 9.18, 3.57, 5.84], ["Al", 7.46, 1.01, 5.81], ["Al", 10.92, 1.02, 5.84], ["Al", 18.16, 1.61, 3.5], ["Al", 20.11, 4.43, 3.53], ["Al", 16.51, 4.32, 3.5], ["Al", 9.36, 3.6, 10.52], ["Al", 7.35, 0.78, 10.51], ["Al", 11.01, 0.88, 10.5], ["Al", 15.27, 7.0, -1.1], ["Al", 22.86, -0.86, 8.22], ["Al", 19.65, -0.82, 8.2], ["Al", 12.18, -1.76, 15.11], ["Al", 4.62, 6.11, 5.77], ["Al", 7.67, 6.01, 5.8], ["Al", 18.28, -3.59, 3.47], ["Al", 15.29, -3.51, 3.43], ["Al", 16.81, -0.79, 3.43], ["Al", 13.63, -0.57, 3.44], ["Al", 18.23, -1.68, 1.2], ["Al", 16.74, -4.28, 1.17], ["Al", 7.68, -4.24, 10.51], ["Al", 15.16, -3.43, 8.18], ["Al", 16.75, -0.79, 8.19], ["Al", 13.76, -0.8, 8.21], ["Al", 18.21, -1.69, 5.7], ["Al", 16.66, -4.28, 5.73], ["Al", 19.93, -4.29, 5.73], ["Al", 12.16, 1.86, -1.13], ["Al", 13.79, 4.45, -1.13], ["Al", 10.6, 4.46, -1.12], ["Al", 15.35, 3.74, -3.58], ["Al", 13.48, 0.83, -3.55], ["Al", 4.71, 0.98, 5.76], ["Al", 12.16, 3.84, 1.2], ["Al", 15.25, 1.7, 3.52], ["Al", 12.23, 1.95, 3.44], ["Al", 13.71, 4.34, 3.47], ["Al", 10.55, 4.42, 3.46], ["Al", 15.18, 3.56, 1.19], ["Al", 13.67, 1.09, 1.17], ["Al", 16.75, 0.94, 1.19], ["Al", 12.19, 3.58, 5.77], ["Al", 15.17, 1.71, 8.11], ["Al", 12.3, 1.8, 8.17], ["Al", 13.66, 4.28, 8.17], ["Al", 10.74, 4.31, 8.15], ["Al", 15.14, 3.39, 5.81], ["Al", 13.7, 0.98, 5.81], ["Al", 16.74, 0.88, 5.82], ["Al", 12.25, 3.5, 10.46], ["Al", 12.29, 1.69, 12.79], ["Al", 7.65, -6.08, 3.49], ["Al", 10.74, 4.34, 12.81], ["Al", 15.16, 3.47, 10.49], ["Al", 13.79, 0.91, 10.48], ["Al", 16.75, 0.82, 10.47], ["Al", 5.99, -8.96, 8.21], ["Al", 7.87, -5.88, 8.2], ["Al", 16.59, -5.95, -1.14], ["Al", 9.23, -6.73, 5.89], ["Al", 13.54, 0.7, 15.19], ["Al", 10.81, -9.78, 5.9], ["Al", 15.22, -1.69, 10.49], ["Al", 9.06, 6.96, 3.46], ["Al", 16.79, -0.89, 12.8], ["Al", 13.72, -0.91, 12.79], ["Al", 18.19, -1.62, 10.48], ["Al", 10.42, 6.19, 1.14], ["Al", 13.86, 6.12, 1.16], ["Al", 12.19, 6.92, 8.2], ["Al", 9.29, 6.74, 8.21], ["Al", 4.73, -0.96, -1.1], ["Al", 7.41, 9.6, 8.21], ["Al", 12.22, 8.69, 5.91], ["Al", 10.63, 5.97, 5.89], ["Al", 13.66, 5.98, 5.89], ["Al", 3.11, -3.69, 3.53], ["Al", 4.71, -0.72, 3.5], ["Al", 13.45, -0.82, -5.82], ["Al", 6.1, -1.74, 1.18], ["Al", 10.78, 6.04, 10.5], ["Al", 7.54, -4.43, 1.19], ["Al", 18.12, 1.63, 8.19], ["Al", 13.85, -5.97, -1.15], ["Al", 16.51, 4.26, 8.18], ["Al", 21.38, 3.66, 5.84], ["Al", 19.52, 0.78, 5.81], ["Al", 10.85, 0.75, 15.15], ["Al", 12.15, -9.0, 3.49], ["Al", 13.89, -5.87, 3.49], ["Al", 10.48, -5.99, 3.51], ["Al", 15.27, -6.74, 1.16], ["Al", 19.62, 0.75, 10.48], ["Al", 16.73, -9.67, 1.18], ["Al", 15.19, 8.8, 1.14], ["Al", 15.19, 6.93, 3.44], ["Al", 10.63, -0.88, -5.85], ["Al", 13.7, 9.52, 3.44], ["Al", 18.17, 8.82, 1.21], ["Al", 16.57, 6.07, 1.2], ["Al", 7.96, 5.95, 10.53], ["Al", 8.94, -3.73, -1.1], ["Al", 10.81, -0.64, -1.13], ["Al", 7.47, -0.95, -1.11], ["Al", 12.15, -1.55, -3.48], ["Al", 16.47, 5.89, 5.86], ["Al", 13.85, -4.42, -3.46], ["Y", 15.23, -1.66, -3.5], ["Y", 6.1, -3.4, 8.03], ["Y", 18.33, -6.92, 1.13], ["Y", 2.95, 1.74, 3.41], ["Y", 9.21, -1.69, 1.23], ["Y", 12.14, -3.35, 3.35], ["Y", 9.19, -1.58, 5.79], ["Y", 9.16, -1.57, 10.43], ["Y", 12.23, -7.04, 5.78], ["Y", 9.06, 1.81, -1.2], ["Y", 6.1, 3.43, 1.07], ["Y", 9.09, 1.79, 3.42], ["Y", 9.17, 1.66, 8.25], ["Y", 18.37, 3.57, 1.23], ["Y", 9.16, 1.64, 12.82], ["Y", 21.28, -1.61, 5.79], ["Y", 6.19, 6.88, 8.26], ["Y", 15.19, -1.65, 1.04], ["Y", 15.22, -1.67, 5.76], ["Y", 18.28, -3.46, 8.11], ["Y", 12.21, 3.57, -3.59], ["Y", 15.21, 1.83, -1.28], ["Y", 15.31, 1.75, 12.98], ["Y", 6.17, -6.98, 5.96], ["Y", 9.07, -8.72, 8.2], ["Y", 12.14, 6.94, 3.5], ["Y", 9.16, 8.67, 5.93], ["Y", 3.0, -1.77, 1.22], ["Y", 6.11, -3.42, 3.68], ["Y", 18.32, 3.53, 5.82], ["Y", 21.26, 1.77, 8.13], ["Y", 12.21, -6.92, 1.23], ["Y", 15.13, -8.64, 3.54], ["Y", 18.29, 6.87, 3.54], ["Y", 9.16, -1.83, -3.41], ["Y", 12.08, -3.45, -1.12]]}, "notes_on_the_results": {"doubts": ["In r²SCAN, PBEsol and LDA the cells differ so much that the value is over 15% unsure."]}, "run_times": ["relaxations with the learned potential PET-MAD, and not DFT, 4 runs (192 atoms): 39 to 1,559 s each on 4 vCPUs (AMD EPYC).", "PBEsol relaxation, in VASP, 4 runs (192 atoms): 1,065 to 3,046 s each on 32 vCPUs (AMD EPYC, Intel Xeon).", "r²SCAN single point with optical matrix elements, in VASP, 6 runs (192 atoms): 1,001 to 2,945 s each on 32 vCPUs (AMD EPYC).", "PBEsol single point with optical matrix elements, in VASP, 6 runs (192 atoms): 831 to 1,610 s each on 32 vCPUs (AMD EPYC, Intel Xeon).", "LDA single point with optical matrix elements, in VASP, 6 runs (192 atoms): 863 to 1,427 s each on 32 vCPUs (AMD EPYC)."]}